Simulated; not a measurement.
{"formula": "YVSe2S2", "space_group": "P-1", "property": "refractive index and optical absorption", "method": {"name": "r²SCAN+rVV10 by independent particles, moved to HSE06's gap, without excitons, local fields, phonons or spin–orbit coupling", "program": "dft", "known_error": "In our tests on 54 crystals with direct gaps over 1.2 eV, it missed the refractive index measured below the gap by 3% on average, while Abbe numbers were about a quarter too high, and absorption near the edge was often only half the measured."}, "notes": ["Local fields would lower the index and the absorption most for light polarised perpendicular to its layers. In our tests on four layered semiconductors, that index less the one within the layers was 0.2 to 0.6 too high, so a large birefringence may be half the real one, and a small one many times too small or of the wrong sign.", "The onsets share the error of HSE06's gap. We have no test on such crystals, and in our tests on other compounds of early transition metals HSE06 was usually wider than the measured gap, mostly an edge of absorption, by 0.4 to 1.0 eV."], "caution": "Some of these results are doubtful; see the notes after them.", "values": {"refractive_index_at_long_wavelengths": 2.73, "electronic_permittivity": 7.45, "refractive_index_at_589_nm": 3.27, "refractive_index_at_589_nm_by_polarisation": {"at 45° from b": 3.03, "at 40° from c": 3.19, "at 10° from a": 3.56}, "birefringence_at_long_wavelengths": 0.252, "birefringence_at_589_nm": 0.523, "abbe_number": null, "onset_of_direct_absorption_at_1_per_μm_eV": 2.09, "onset_above_band_gap_eV": 0.37, "onset_of_direct_absorption_at_10_per_μm_eV": 2.4, "direct_absorption_at_589_nm_per_μm": 1.3, "efficiency_of_an_ideal_solar_cell_0.5_μm_thick_by_direct_absorption_percent": 18.3}, "structure": {"cell": {"a": 6.579, "b": 6.71, "c": 7.03, "alpha": 87.09, "beta": 90.16, "gamma": 83.24}, "sites": [["Y", "2i", 0.1976, 0.21, 0.0574], ["V", "2i", 0.2922, 0.7566, 0.8043], ["Se", "2i", 0.3952, 0.773, 0.111], ["Se", "2i", 0.4383, 0.256, 0.3887], ["S", "2i", 0.0799, 0.0216, 0.742], ["S", "2i", 0.1003, 0.5186, 0.7749]], "relaxed_in": "r²SCAN+rVV10", "starting_structure": "a calculated one from the Open Quantum Materials Database"}, "ground_state": {"method": "r²SCAN+rVV10", "program": "dft", "energy_above_hull_meV_per_atom": 134, "magnetic_order": "none"}, "notes_on_the_results": {"notes": ["Every transition is moved up by 0.69 eV, which makes the least direct gap 1.84 eV, as in HSE06. The band gap in HSE06 is 1.71 eV, and without phonons nothing is absorbed between the two.", "The transition across r²SCAN+rVV10's least direct gap, at Γ, is forbidden or nearly so: its Kane energy 2|p|²/m is under 0.01 eV. The first transition at that point whose mean Kane energy is 1 eV or more lies 2.01 eV higher.", "Some polarisation reaches 1 per μm at 2.02 eV, and at 2.27 eV all of them do, a spread of 0.25 eV. The first polarisation lies at 31° from b and the last at 24° from c, 82° apart.", "Up to 9 eV, the mean ε₂, smoothed by 0.1 eV, has peaks of 9.1 at 3.7 eV and 5.4 at 6.7 eV.", "Light of 589 nm lies above the direct gap, so the index there is the real part of a complex one, which we haven't tested and which can change fast with the wavelength. The mean index rises by 0.2878 from 656 to 486 nm, for an Abbe number of 7.9, which doesn't count, since the crystal absorbs at or near those wavelengths.", "Sunlight (AM1.5G) offers 22.1 mA/cm² above the band gap of 1.71 eV, of which a film 500 nm thick on a mirror, with no reflection at its front, absorbs 14.1 by direct transitions. With only the radiative loss of a perfect absorber with that gap, a film's efficiency would be 18.3%.", "The remaining notes are on the crystal's structure and ground state.", "At its size, the gap in r²SCAN+rVV10 is typically 20 to 40% too narrow, by our tests, and can be under half the real one."]}, "run_times": {"this_property": ["HSE06 single point with band energies (12 atoms, 48 k-points, bands at 5 k-points): 31 s on 16 vCPUs (AMD EPYC).", "r²SCAN+rVV10 single point with independent-particle optics (12 atoms, 60 k-points, 144 bands, k·p interpolation between the k-points): 29 s on 16 vCPUs (AMD EPYC).", "r²SCAN+rVV10 single point with independent-particle optics (12 atoms, 60 k-points, 1 k-point for the optics, 39 empty bands): 21 s on 16 vCPUs (AMD EPYC).", "Together these used 22 vCPU-minutes."]}}